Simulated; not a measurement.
{"formula": "Sr2(OH)2IBr", "space_group": "Cm", "property": "refractive index and optical absorption", "method": {"name": "r²SCAN by independent particles, moved to HSE06's gap, without excitons, local fields, phonons or spin–orbit coupling", "program": "dft", "known_error": "In our tests on 54 crystals with direct gaps over 1.2 eV, it missed the refractive index measured below the gap by 3% on average, while Abbe numbers were about a quarter too high, and absorption near the edge was often only half the measured."}, "notes": ["If p, d or f levels of I form a band edge, spin–orbit coupling mixes them, which can shrink the spread between polarisations.", "The remaining notes are on the crystal's structure and ground state.", "The gap in r²SCAN is typically 20 to 30% too narrow, by our tests.", "With spin–orbit coupling a gap in r²SCAN is usually too narrow, so it needn't be nearer the real one than the gap without."], "caution": "Some of these results are doubtful; see the notes after them.", "structure": {"cell": {"a": 11.812, "b": 4.355, "c": 7.389, "beta": 107.99}, "sites": [["Sr", "2a", 0, 0, 0], ["Sr", "2a", 0.4073, 0, 0.5523], ["O", "2a", 0.5444, 0, 0.8788], ["O", "2a", 0.8588, 0, 0.6688], ["H", "2a", 0.6285, 0, 0.8941], ["H", "2a", 0.7747, 0, 0.654], ["I", "2a", 0.2994, 0, 0.0768], ["Br", "2a", 0.0927, 0, 0.4574]], "relaxed_in": "r²SCAN", "starting_structure": "a calculated one from the Open Quantum Materials Database"}, "values": {"refractive_index_at_long_wavelengths": 1.74, "electronic_permittivity": 3.04, "refractive_index_at_589_nm": 1.78, "refractive_index_at_589_nm_by_polarisation": {"at 11° from c": 1.77, "along b": 1.78, "at 29° from a": 1.78}, "birefringence_at_long_wavelengths": 0.017, "birefringence_at_589_nm": 0.018, "abbe_number": 34, "onset_of_direct_absorption_at_1_per_μm_eV": 5.26, "onset_above_band_gap_eV": 0.15, "onset_of_direct_absorption_at_10_per_μm_eV": 6.02, "direct_absorption_at_589_nm_per_μm": 0, "efficiency_of_an_ideal_solar_cell_0.5_μm_thick_by_direct_absorption_percent": 0.0}, "ground_state": {"method": "r²SCAN", "program": "dft", "energy_above_hull_meV_per_atom": 10, "magnetic_order": "none"}, "notes_on_the_results": {"notes": ["Every transition is moved up by 0.50 eV, which makes the least direct gap 5.11 eV, as in HSE06. That is also its band gap.", "The transition across r²SCAN's least direct gap, at Γ, is allowed: its Kane energy 2|p|²/m is 2.03 eV, as a mean over polarisations.", "Some polarisation reaches 1 per μm at 5.13 eV, and at 5.75 eV all of them do, a spread of 0.61 eV. The first polarisation lies along b and the last at 9° from a, 90° apart.", "Up to 12 eV, the mean ε₂, smoothed by 0.1 eV, has a peak of 5.7 at 8.1 eV.", "Spin–orbit coupling, which is left out, narrows the least direct gap by 0.17 eV, and may move the onsets by as much.", "The onsets share the error of HSE06's gap. In our tests on crystals other than halides to which it gave 4 to 6 eV, HSE06 missed 14 measured band gaps by 0.4 eV on average, nearly always too narrow, and 28 edges of absorption by as much, either way."]}, "run_times": {"this_property": ["HSE06 single point with band energies (8 atoms, 36 k-points, bands at 3 k-points): 11 s on 16 vCPUs (Intel Xeon).", "r²SCAN single point with independent-particle optics (8 atoms, 108 k-points, 74 bands, k·p interpolation between the k-points): 65 s on 4 vCPUs (Intel Xeon).", "r²SCAN single point with independent-particle optics (8 atoms, 108 k-points, 1 k-point for the optics, 30 empty bands): 33 s on 4 vCPUs (Intel Xeon).", "Together these used 9.5 vCPU-minutes."]}}